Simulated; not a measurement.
{"film": "amorphous In–Ga–Zn oxide (In:Ga:Zn = 5:1:3)", "defect": "one added H", "method": "Plane-wave PAW DFT in VASP 6.6.1, with the potentials In_d, Ga_d_GW, Zn, O and H, at 450 eV, in a periodic amorphous cell of about 72 metal atoms, made self-consistent at the one k-point (¼, ¼, ¼). Each run begins with a rough one in PBEsol, which in a charged cell gives a BRMIX warning, as it starts from neutral atoms. Every run is a single point at a structure that r²SCAN relaxed in our DFT code, in a cell that a learned potential had quenched. A defect's structure is a minimum from a search about one site. It needn't be the lowest there, nor its charge the stable one. The cell has one defect for about 100 O, and a uniform background cancels any charge. Its O are matched to the perfect film's by the least movement, which also names any vacant site, and a distance from the defect is from the nearest of that site and its H. r²SCAN and LAK are meta-GGAs, and HSE06 is a screened hybrid. A shift is a core electron's binding energy, as XPS sees it, less its element's mean in the perfect cell. An initial-state shift has no hole, and is that of the depth of r²SCAN's 1s level, for the metals too. A shift with the hole comes from the cost in total energy of taking an electron from one atom's O 1s, In 3d, Ga 2p or Zn 2p shell and out of the cell, while the valence electrons relax, without spin, and the atoms and the other core electrons are held. That cost less the 1s level's depth is set against its mean over eight O, or two atoms of that metal, drawn at random from the perfect cell, and the difference is added to the initial-state shift. A defect's cell is aligned with the perfect one on the levels of the half of the atoms that lie furthest from the defect. The atoms described are any hydroxyl's O, the nearest metal to any H on metal and, where electrons are trapped, the nearby metal or pair of metals whose spheres gain most s electrons in r²SCAN. Beside an H, those must also match the metals that hold the electrons in our DFT code. If that leaves no O or no metal, the most changed one is added, which is that within 4 Å whose 1s level the defect moves most, up or down. In, Ga and Zn count as bonded to O within 2.65, 2.35 and 2.5 Å, and to H within 2.45, 2.2 and 2.25, and H to O within 1.3.", "film's_making": "The film is modelled by 6 cubic, periodic and stoichiometric cells of 168 atoms, with no surface and no hydrogen of their own. A learned potential cooled each from a melt, at 10 K/ps from 1,900 to 700 K, at no pressure. 2 more of this film's cells were dropped for beginning to crystallise. r²SCAN relaxed the cells to zero pressure, though a cube keeps a shear stress of about 1 GPa, and aged them: it put a vacancy (neutral, and +2) or a proton at each O, or a hydride beside each metal atom, relaxed, undid that and relaxed again, and kept any form that was over 0.04 eV lower with no O–O or metal–metal bond. A wider search can still find lower ones. A sputtered or ALD film isn't made so, and its structure may differ.", "known_errors": "An initial-state shift can have the wrong sign beside a defect: in our first 450 or so defects, r²SCAN's hole added 0.4 to 1.0 eV at a hydroxyl, and took 0.3 to 1.0 eV from a metal with trapped electrons, 0.2 ± 0.1 from a hydride's metal and 0.1 ± 0.2 from an O beside a vacancy. Beside a charged defect that was alone, with no free carriers, the shifts would be roughly 0.2 eV higher for each positive charge and lower for each negative one, which can be 100% of them, and that isn't added. The few drawn atoms leave the zero of the shifts with a hole unsure by about 0.04 eV, or 8% of a shift of 0.5 eV. In five defects' cells, a cutoff of 600 eV or four k-points moved r²SCAN's shifts by at most 0.01 eV, or 2% of their mean size. Between gases, such shifts were within about 5% of those of PySCF with all electrons, though each metal had only two or three gases. No larger cell was tried, and no second code has repeated a film.", "lab_check": "Against hydroxyls' measured O 1s shifts in eight crystalline hydroxides and oxyhydroxides, r²SCAN's were 14% (0.16 eV) off on average, mostly too small, which passes our bar of 25%. LAK's and HSE06's were 12% off. In amorphous InGaZnO₄, ZnGa₂O₄ and ZnAl₂O₄, seven separations of O 1s from a metal's line, less the same in that metal's own oxide, were 92% (0.23 eV) off in r²SCAN, which misses that bar, though the sources themselves scatter by 0.1 to 0.3 eV. The shifts of metal–metal bonds in GaSe and InSe had the right sign and were 33% too small, but are too few for a test. No shift at a vacancy or a hydride was checked.", "series": "XPS shifts: added H atoms in amorphous In–Ga–Zn oxide (In:Ga:Zn = 5:1:3)", "cell": {"name": "cell 2, site 151", "atoms_with_no_defect": "In40 Ga8 Zn24 O96", "side_Å": 12.97, "film's_density_g/cm³": 6.31}, "charge": "−1", "hydrogen_is": "H on metal", "atoms_within_4_Å_of_the_defect_or_described_below,_by_their_numbers_in_this_cell,_xyz_in_Å": "H 168: 0.00 0.00 0.00; Zn 51: 1.07 0.16 1.29; Zn 67: -0.88 -1.47 0.40; Zn 64: 1.04 -0.30 -1.61; O 122: 2.39 0.41 -0.32; O 151: -0.08 -2.01 -1.47; O 85: -1.52 2.00 -0.37; O 145: -0.70 -0.60 2.41; O 109: -2.62 -0.56 0.30; O 136: 0.41 1.04 -2.92; O 158: 1.97 -1.88 1.75; In 1: -0.26 2.75 -1.78; In 36: -2.93 0.70 -1.43; O 79: 1.31 3.15 -0.41; O 101: -0.69 -3.23 1.31; O 78: 2.02 0.87 2.85; Ga 40: 2.88 2.17 -0.35; O 81: -2.13 -0.60 -2.92; In 22: -2.76 -0.19 2.55; In 17: 0.17 -2.39 3.08; Ga 47: -2.16 3.11 0.98; O 104: 2.56 -0.65 -2.98", "about_this_form": ["This form came from a search for H on metal, which usually isn't the lowest at this charge: in r²SCAN a hydroxyl beside a metal–metal bond is often lower."], "atoms": [{"line": "O 1s of atom 145", "is": "the most changed O within 4 Å", "neighbours_(and_how_many_O_each_metal_has)": "In at 2.10 Å (6 O), In at 2.11 Å (6 O), Zn at 2.20 Å (4 O), Zn at 2.22 Å (4 O)", "from_the_defect_Å": 2.58, "in_the_perfect_film": "Zn at 1.93 Å (4 O), Zn at 2.11 Å (4 O), In at 2.18 Å (6 O), In at 2.20 Å (6 O)", "moved_from_there_Å": 0.24, "initial-state_shift_in_r²SCAN_eV": -0.53, "of_which_the_change_from_the_perfect_film_eV": -0.8, "shift_with_the_hole_eV": {"r²SCAN": -0.76, "LAK": -0.77, "HSE06": -0.79}}, {"line": "Zn 2p of atom 51", "is": "the nearest metal to an H on metal", "neighbours": "O at 1.96, 2.09, 2.22 and 2.29 Å; H at 1.68 Å; nearest metal Zn at 2.70 Å", "from_the_defect_Å": 1.68, "in_the_perfect_film": "O at 1.90, 1.93, 1.95 and 2.47 Å; nearest metal Zn at 2.84 Å", "moved_from_there_Å": 0.25, "initial-state_shift_in_r²SCAN_eV": 0.49, "of_which_the_change_from_the_perfect_film_eV": -0.07, "shift_with_the_hole_eV": {"r²SCAN": 0.14, "LAK": 0.12, "HSE06": 0.11}}], "other_atoms_within_4_Å": {"columns": "the atom (and its neighbours), its distance from the defect in Å, its initial-state shift in r²SCAN, and the change in that from the perfect film, in eV", "rows": ["Zn 67 (4 O and 1 H, was 4 O) 1.76 0.09 -0.15", "Zn 64 (4 O and 1 H, was 4 O) 1.94 -0.02 0.11", "O 122 (GaZn2) 2.44 -0.62 -0.61", "O 151 (InGaZn2, was GaZn2) 2.50 0.22 -0.18", "O 85 (In2Ga) 2.54 -0.48 -0.24", "O 109 (In3Zn) 2.70 -0.41 -0.20", "O 136 (In2Zn2) 3.13 -0.05 -0.05", "O 158 (InGaZn2) 3.24 0.49 0.08", "In 1 (5 O) 3.28 -0.10 -0.03", "In 36 (6 O) 3.34 -0.43 -0.08", "O 79 (InGaZn) 3.44 -0.55 0.09", "O 101 (In2Zn2) 3.55 -0.26 -0.10", "O 78 (In2Zn2) 3.60 0.24 0.06", "Ga 40 (4 O) 3.62 -0.75 -0.21", "O 81 (In3) 3.67 -0.34 -0.18", "In 22 (6 O) 3.76 0.10 -0.26", "In 17 (6 O) 3.90 -0.03 -0.18", "Ga 47 (4 O) 3.91 -0.14 -0.08", "O 104 (GaZn3) 3.98 0.29 -0.27"]}, "initial-state_shifts_in_r²SCAN_of_the_cell's_96_O": {"mean_change_from_the_perfect_film_of_the_12_within_4_Å_eV": -0.2, "greatest_eV": {"here": 1.16, "at_the_same_sites_in_the_perfect_film": 1.08}, "number_over_+0.8_eV": {"here": 2, "at_the_same_sites_in_the_perfect_film": 2}}, "rough_addition_to_the_shifts_beside_the_defect_if_it_were_alone,_with_no_background_or_free_carriers,_as_a_point_charge_in_the_film's_calculated_static_permittivity_eV": -0.18, "mean_seconds_for_one_hole_on_16_vCPUs,_with_the_last_two_starting_from_r²SCAN's_orbitals": {"the start in PBEsol": 248, "r²SCAN": 444, "LAK": 542, "HSE06": 2733}, "run_times": ["r²SCAN ground state, with core levels and field gradients, in VASP, 2 runs (168 to 169 atoms): 513 to 593 s each on 16 vCPUs (Intel Xeon).", "single points with a core hole in r²SCAN, then LAK, then HSE06, in VASP, 2 runs (169 atoms): 3,965 to 3,972 s each on 16 vCPUs (AMD EPYC).", "LAK ground state, with core levels and field gradients, in VASP (169 atoms): 995 s on 16 vCPUs (AMD EPYC).", "HSE06 ground state, with core levels and field gradients, in VASP (169 atoms): 3,736 s on 16 vCPUs (AMD EPYC)."]}